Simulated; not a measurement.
{"formula": "V3WRu2", "space_group": "P4/mmm", "property": "magnetic moments under pressure", "method": {"name": "r²SCAN, from cells of slightly less and more volume with the shape and atoms relaxed, at 0 K", "program": "dft", "known_error": "In our tests of r²SCAN on three strongly magnetic metals, the net moment's fall with pressure was within 12% of the measured one in two of them, but three times too small in YFe₂, and in 29 crystals whose d ln m/d ln V was 1 or more, another meta-GGA found no magnetic order in half, and typically differed by a factor of two in the rest."}, "notes": ["The values leave out spin–orbit coupling.", "The remaining notes are on the crystal's structure and ground state.", "r²SCAN can give a metal moments that are too large, or that the real one lacks, and can choose the wrong order."], "structure": {"cell": {"a": 3.012, "c": 9.084}, "sites": [["V", "1a", 0, 0, 0], ["V", "2g", 0, 0, 0.3332], ["W", "1d", 0.5, 0.5, 0.5], ["Ru", "2h", 0.5, 0.5, 0.1647]], "relaxed_in": "r²SCAN", "starting_structure": "a calculated one from the Alexandria database"}, "values": {"log_moment_slope_with_log_volume": 6.73, "hydrostatic_bulk_modulus_GPa": 261}, "ground_state": {"method": "r²SCAN", "program": "dft", "energy_above_hull_meV_per_atom": 29, "magnetic_order": "ferromagnetic"}, "notes_on_the_results": {"notes": ["With 2% less and more volume (steps of 0.02 in ln V), and the shape and atoms relaxed, in the same magnetic order, the pressure changes by +5.45 and −4.99 GPa, which is a bulk modulus of 261 GPa. Each 1% of volume changes a by 0.32% and c by 0.35%.", "The integral of the spin density's size, which is 0.21 μB per atom, changes by −13.34% when squeezed and by +13.60% when stretched, so d ln m/d ln V is 6.73. The net moment changes by −0.057 and +0.049 μB per formula unit."]}, "run_times": {"this_property": ["r²SCAN relaxation in a fixed cell, 5 runs (6 atoms, 1,024 k-points, spin-polarised): from 15 s (3 steps) to 25 s (4 steps) on 16 vCPUs (Intel Xeon), summing to 99 s."]}}